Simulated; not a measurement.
{"material": "amorphous Hf₅₉Zr₄₁ oxynitride with 27% N", "nominal_atomic_percent": {"Hf": 21.36, "N": 17.22, "O": 46.57, "Zr": 14.84}, "how_its_cells_were_made": "The learned potential PET-MAD-S 1.6 cooled 6 melts of about 102 atoms (starting temperature 4100 to 4500 K) at 90 to 300 K/ps, with its pressure corrected to DFT's, to 45% of their starting temperature, and then to 300 K in a few ps. VASP, in r²SCAN+rVV10 without spin, then relaxed each glass's atoms and volume at 0 K. Springs kept the hot anions from pairing. So fast a quench leaves more disorder than a real glass has, and the composition may really crystallise or unmix.", "cells": 6, "density": {"method": "The volume that VASP's r²SCAN+rVV10 gave after the learned potential's quench.", "known_error": "It was 4% from the measured density (root mean square) in 45 oxide glasses and dense films.", "g_per_cm3": 8.07}, "thermal_conductivity": {"method": "Calculated by the harmonic theory of Allen and Feldman, in r²SCAN+rVV10 without spin, by our plane-wave PAW DFT code. That relaxed each cell's atoms again at its volume, to 0.003 eV/Å, and found its force constants by perturbation theory, at 500 eV and Γ. They were interpolated to 4×4×4 wavevectors, with the long-ranged forces of the Born charges. A mode's diffusivity sums its couplings to the others by the heat flux, and we gave that sum's delta function a Gaussian's standard deviation of 1.1 to 1.2 meV, which is four spacings of the lower half of the modes. The modes have Bose–Einstein statistics, and the structure is frozen at every temperature. Anharmonicity, the long free paths of sound waves, any electrons' heat and a film's interfaces are left out.", "known_error": "It usually reads low, and it failed its check on films. For about 55 bulk oxide glasses at room temperature, it gave a median 0.8 of the measured value, and 0.65 to 1.1 for eight in ten. About a quarter of those were measured as diffusivities, which we multiplied by our own heat capacities. For 19 oxide and nitride films the median was 0.8 too, but that range was 0.5 to 1.6, and it predicted the changes between one laboratory's films no better than assuming none. In–Zn and In–Ga–Zn oxides read 0.45 to 0.75, and no oxide of Hf or Zr could be checked. Other temperatures are nearly unchecked, and the cold values can be much lower still, as Si₃N₄'s was at 100 K.", "numerical_tests": "In tests on three to fourteen oxide cells each, other k-points, a higher cutoff or HSE06 moved the value at 300 K by under 2%. Twice the atoms moved Al₂O₃'s by 2%, and SiO₂'s by −1 ± 8%. VASP's force constants, with our own sum, agreed within 3% in two cells.", "cautions": ["Some of these results are doubtful; see the notes after them."], "at_300_k_w_per_m_k": 0.862, "its_standard_error_over_the_cells": 0.02, "by_cell_at_300_k_w_per_m_k": {"1": 0.819, "2": 0.834, "3": 0.876, "4": 0.835, "5": 0.878, "6": 0.927}, "thermal_diffusivity_at_300_k_mm2_per_s": 0.348, "by_temperature_w_per_m_k": {"100 K": 0.423, "150 K": 0.587, "200 K": 0.71, "250 K": 0.798, "300 K": 0.862, "400 K": 0.941, "500 K": 0.984, "600 K": 1.01}, "notes_on_the_results": {"cautions": ["In cell 6, the Bragg reflections are near or over our limit for a glass, so there may be some crystalline order.", "In cells 5 and 6, some interpolated modes away from Γ are imaginary, and are left out."]}}, "minimum_thermal_conductivity": {"method": "Cahill and Pohl's formula, for comparison, with the speeds of sound from Voigt's averages of VASP's r²SCAN+rVV10 elastic constants. For those a learned potential proposed how the ions follow a strain.", "known_error": "For about 75 oxides and nitrides, the value at 300 K was a median 1.0 times the measured one, and 0.7 to 1.6 for eight in ten. Such cells' Young's moduli average about a fifth under the measured ones, so the speeds are probably a tenth low.", "longitudinal_and_transverse_speeds_km_per_s": [5.2, 2.7], "at_300_k_w_per_m_k": 0.96, "at_high_temperature_w_per_m_k": 1.1}, "thermodynamics": {"method": "Our harmonic sums over the same r²SCAN+rVV10 modes of our DFT code, at constant volume.", "known_error": "They weren't checked against measurements. They leave out anharmonicity, expansion, the glass transition and the configurational entropy.", "heat_capacity_j_per_g_k": {"100 K": 0.127, "150 K": 0.191, "200 K": 0.242, "250 K": 0.279, "300 K": 0.307, "400 K": 0.342, "500 K": 0.362, "600 K": 0.374}, "vibrational_entropy_at_300_k_j_per_k_and_mole_of_atoms": 19.9, "zero_point_energy_mev_per_atom": 67.8}, "vibrations": {"method": "Our sums over the same harmonic r²SCAN+rVV10 modes and Allen–Feldman diffusivities of our DFT code, with the cells pooled. A participation ratio is 1 where all atoms share a mode's energy equally.", "known_error": "They weren't checked against measurements. In four cells of various glasses, VASP's wavenumbers agreed within about 5 cm⁻¹ (root mean square). So small a cell describes the lowest band poorly, and overstates a localised mode's participation ratio.", "columns": ["per cent of the modes", "their mean diffusivity in mm²/s", "per cent of the conductivity at 300 K", "their mean participation ratio at Γ", "per cent of the infrared intensity at Γ, by the Born charges of every cell"], "by_wavenumber_per_cm": {"0 to 50": [1.5, 0.929, 5.3, 0.15, 0.1], "50 to 100": [7.5, 0.503, 14.2, 0.23, 0.8], "100 to 150": [10.4, 0.408, 15.7, 0.26, 1.5], "150 to 200": [8.8, 0.373, 11.8, 0.32, 3.1], "200 to 250": [8.3, 0.302, 8.7, 0.35, 6.8], "250 to 300": [7.8, 0.272, 7.0, 0.35, 9.9], "300 to 350": [6.7, 0.273, 5.7, 0.35, 14.3], "350 to 400": [6.8, 0.325, 6.4, 0.33, 15.8], "400 to 450": [6.8, 0.339, 6.3, 0.32, 12.0], "450 to 500": [7.1, 0.31, 5.5, 0.32, 11.0], "500 to 550": [6.8, 0.283, 4.4, 0.3, 8.6], "550 to 600": [5.8, 0.266, 3.3, 0.28, 6.5], "600 to 650": [3.8, 0.269, 2.0, 0.26, 3.2], "650 to 700": [3.6, 0.288, 1.7, 0.27, 2.1], "700 to 750": [3.7, 0.246, 1.4, 0.22, 1.6], "750 to 800": [2.5, 0.173, 0.6, 0.14, 1.3], "800 to 850": [1.7, 0.098, 0.2, 0.07, 1.3], "850 to 900": [0.4, 0.066, 0.0, 0.03, 0.2]}}, "dielectric_response": {"method": "Perturbation theory in r²SCAN+rVV10 by our DFT code, on a shifted 2×2×2 mesh, with the ions' part from the harmonic modes at Γ. One soft mode can dominate that part in a cell, so these are medians over every cell.", "known_error": "These weren't themselves checked against measurements. In 356 oxide cells both constants were a median 2% above those of a method in VASP, whose static constant erred by about 25% against measured oxides. That one was 1.6 to 1.8 times too high for five of nine films with much La or Zr, and only 0.4 to 0.6 of the four highest measured constants, those of Nb₂O₅, SrTa₂O₆, LaLuO₃ and a bismuth borate.", "electronic_dielectric_constant": 5.47, "static_dielectric_constant": 24.8, "mean_born_charges_e": {"Hf": 4.98, "N": -3.29, "O": -2.67, "Zr": 5.04}}, "notes_on_the_results": {"remarks": ["3 of the 6 melts showed Bragg peaks at first, and ended amorphous only when cooled again, faster."]}, "run_times": ["r²SCAN+rVV10 relaxation, perturbation theory with a field and Allen–Feldman sums in our DFT code, 6 runs (97 to 105 atoms): 736 to 878 s each on 16 vCPUs (AMD EPYC)."]}